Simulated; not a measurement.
{"formula": "Mg2AlSi2", "space_group": "P-1", "property": "electric field gradients and quadrupole couplings", "method": {"name": "r²SCAN", "program": "dft", "known_error": "In our tests on 74 crystals, 83 quadrupole couplings of various elements lay typically 10% from the measured ones, and within 25% four times in five, though small ones can be far off."}, "notes": ["The gradients are for atoms at rest. Vzz is the tensor's principal value of largest size. A coupling is the size of eQVzz/h, for the isotope's tabulated quadrupole moment Q (Stone, IAEA, INDC(NDS)-0833, 2021). A site's number counts its element's sites in the structure's order."], "caution": "Some of these results are doubtful; see the notes after them.", "structure": {"cell": {"a": 4.278, "b": 5.548, "c": 8.394, "alpha": 87.6, "beta": 76.73, "gamma": 70.48}, "sites": [["Mg", "2i", 0.1278, 0.2037, 0.0893], ["Mg", "2i", 0.3349, 0.1591, 0.7015], ["Al", "2i", 0.3382, 0.436, 0.3724], ["Si", "2i", 0.0728, 0.8109, 0.5775], ["Si", "2i", 0.3308, 0.6645, 0.104]], "relaxed_in": "r²SCAN", "starting_structure": "a calculated one from the Alexandria database"}, "values": {"sites": {"Mg1": {"Vzz_1e21_V_per_m2": -0.79, "asymmetry": 0.56, "isotope": "25Mg", "quadrupole_coupling_size_MHz": 3.81, "highest_NQR_line_MHz": 1.09}, "Mg2": {"Vzz_1e21_V_per_m2": -0.55, "asymmetry": 0.91, "isotope": "25Mg", "quadrupole_coupling_size_MHz": 2.63, "highest_NQR_line_MHz": 0.704}, "Al": {"Vzz_1e21_V_per_m2": -1.06, "asymmetry": 0.53, "Vzz_axis": "at 46° to its shortest bond (to Si)", "isotope": "27Al", "quadrupole_coupling_size_MHz": 3.76, "highest_NQR_line_MHz": 1.07}, "Si1": {"Vzz_1e21_V_per_m2": -1.69, "asymmetry": 0.76}, "Si2": {"Vzz_1e21_V_per_m2": 1.86, "asymmetry": 0.63}}}, "ground_state": {"method": "r²SCAN", "program": "dft", "energy_above_hull_meV_per_atom": 121, "magnetic_order": "none"}, "notes_on_the_results": {"notes": ["By Löwdin's projections, Al's p orbital along the axis of Vzz holds 0.85 electrons, and the two across it 0.74 each on average. These counts move charge from anions to cations, so they compare only between sites with like neighbours, and to about 0.03 electron. In our tests an imbalance of under 0.2 electron followed the gradient poorly.", "At Mg1, Mg2, Si1 and Si2, a coarser mesh of k-points may change the gradient by up to a quarter, or by 0.04 × 10²¹ V/m² where it is small.", "Where the asymmetry is near 1, Vzz's sign and axis say little."]}, "run_times": {"this_property": ["r²SCAN single point with electric field gradients, 2 runs (10 atoms): 14 s (1,155 k-points) and 43 s (2,394 k-points) on 16 vCPUs.", "r²SCAN single point (10 atoms, 540 k-points): 12 s on 16 vCPUs (AMD EPYC).", "Together these used 18 vCPU-minutes."]}}